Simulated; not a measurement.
{"formula": "MnFeIr6", "space_group": "P4/mmm", "property": "optical response and colour of a metal", "method": {"name": "r²SCAN", "program": "dft", "known_error": "In our tests on 21 metals, its reflectance near 633 nm missed the measured one by 4 percentage points in the median, but by 19 to 28 in copper, TiN and AuAl₂, and in an earlier test by 38 in VN."}, "notes": ["The spectrum is that of independent particles, without local fields or spin–orbit coupling. The free electrons' damping isn't calculated, but taken as 0.1 eV. The transitions between bands are smeared by 0.1 eV, and their lifetimes, which would smooth peaks and dips, are left out.", "A reflectance is a flat surface's at normal incidence, and the colour is that of its mirror reflection in daylight. They and ε are means over polarisations. The film is free-standing and has that mean ε, and the sunlight is AM1.5G. The sphere is far smaller than the wavelength, and a value for a range is a mean over photon energy.", "These are the figures of the magnetic order that is given, and can change much with that order. The plasma energy and colour can be far off if the moments are false.", "The lowest plasmon is taken as the first energy at which ε₁ rises through zero with an ε₂ under 2, or under 5 if that zero is sharp.", "The remaining notes are on the crystal's structure and ground state.", "r²SCAN puts the magnetic metals Cr, Fe and Co too low in energy beside many of their compounds, so one that has been made can seem unstable, most of all where that element is among its competing phases.", "r²SCAN can give a metal moments that are too large, or that the real one lacks, and can choose the wrong order."], "values": {"unscreened_plasma_energy_of_free_electrons_eV": 5.41, "least_unscreened_plasma_energy_over_polarisations_eV": 4.99, "polarisation_of_plasmon_and_onset": "across c", "lowest_plasmon_eV": null, "interband_onset_eV": null, "reflectance_percent": {"450 nm": 71, "550 nm": 70, "633 nm": 71, "650 nm": 71}, "permittivity_at_633_nm": {"ε1": -15, "ε2": 39}, "interband_ε2": {"0.5 eV": 177, "0.75 eV": 108, "1 eV": 64, "1.25 eV": 60, "1.5 eV": 54, "2 eV": 38, "3 eV": 20, "5 eV": 7.4}, "plasmonic_quality_−ε1/ε2_at_633_nm": 0.38, "colour_CIELAB": {"L*": 87, "a*": 0, "b*": -1, "C*": 1}, "sunlight_absorbed_by_an_opaque_piece_percent": 26, "daylight_through_a_10_nm_film_percent": 10, "width_of_hyperbolic_range_eV": 0.0, "absorption_of_a_small_sphere_in_water_um2_per_um3": {"400 to 700 nm": 7.8, "700 to 1350 nm": 2.3}, "mean_interband_ε2_from_800_to_2500_nm": 84}, "structure": {"cell": {"a": 3.816, "c": 7.617}, "sites": [["Mn", "1a", 0, 0, 0], ["Fe", "1b", 0, 0, 0.5], ["Ir", "1c", 0.5, 0.5, 0], ["Ir", "1d", 0.5, 0.5, 0.5], ["Ir", "4i", 0, 0.5, 0.2517]], "relaxed_in": "r²SCAN", "starting_structure": "a calculated one from the Alexandria database"}, "ground_state": {"method": "r²SCAN", "program": "dft", "energy_above_hull_meV_per_atom": 22, "magnetic_order": "ferrimagnetic"}, "notes_on_the_results": {"notes": ["The free electrons' plasma energy is 5.41 eV (5.6 across c and 5.0 along c). The plasmon is given for light polarised across c, where the crystal conducts best. That polarisation's ε₁ first rises through zero at 8.46 eV, but with an ε₂ of 3.4 that is too damped to count as a plasmon. With such a loss a zero counts only if its width is under a fifth of its energy, and this one's width is 4.22 eV. That polarisation has no plasmon up to 24 eV.", "For light polarised across c, the ε₂ of the transitions between bands is already over 1 at 0.3 eV, the lowest energy that is looked at, so no onset is given.", "The absorption of a small sphere of it in water has no strong, clear peak between 0.5 and 5 eV, but rises to 59 μm² per μm³ by 5 eV. The sphere's plasmon needs ε₁ near −3.5 and a small ε₂."]}, "run_times": {"this_property": ["r²SCAN single point with independent-particle optics (8 atoms, 810 k-points, 405-point k-mesh for the optics, 144 bands, k·p interpolation between the k-points, spin-polarised): 2.9 min on 4 vCPUs (AMD EPYC)."]}}